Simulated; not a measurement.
{"formula": "GaSb", "space_group": "P4_2/mnm", "property": "lattice thermal conductivity", "of": {"temperature_K": 300}, "method": {"name": "harmonic phonons by finite displacements in r²SCAN+rVV10", "program": "Our DFT code for the forces and phonopy 4.13 for the interpolation, with our own scripts for the force constants and sums", "known_error": "In our tests of r²SCAN, 11 of 136 crystals with a measured structure had an imaginary mode, and in 7 crystals whose lowest mode was at 20i to 73i cm⁻¹, VASP's lay within 9 cm⁻¹ of it."}, "notes": ["The values leave out spin–orbit coupling.", "The remaining notes are on the crystal's structure and ground state.", "With spin–orbit coupling a gap in r²SCAN+rVV10 is usually too narrow, so it needn't be nearer the real one than the gap without."], "caution": "Some of these results are doubtful; see the notes after them.", "structure": {"cell": {"a": 7.459, "c": 4.32}, "sites": [["Ga", "4f", 0.1751, 0.1751, 0], ["Sb", "4g", 0.1829, 0.8171, 0]], "relaxed_in": "r²SCAN+rVV10", "starting_structure": "a calculated one from the Alexandria database"}, "values": {"conductivity_W_per_m_K": null}, "ground_state": {"method": "r²SCAN+rVV10", "program": "our DFT code", "energy_above_hull_meV_per_atom": 92, "magnetic_order": "none"}, "notes_on_the_results": {"notes": ["No conductivity was calculated, since the Boltzmann equation needs every phonon to be real.", "There are imaginary modes at 1 of the 6 wavevectors that were calculated. The lowest calculated mode is 13i cm⁻¹ at Γ. It has 65% of its kinetic energy on Sb and 35% on Ga, and moves the atoms mostly perpendicular to c. So the crystal would probably distort at 0 K, unless zero-point motion prevents it. Heat can make such a structure stable, which harmonic phonons can't show.", "The remaining notes are on the crystal's structure and ground state.", "The crystal lies 92 meV per atom above another structure of this formula, one from the Materials Project in space group F-43m.", "In r²SCAN+rVV10, a gap as narrow as this crystal's is often half the real one, or less."]}, "run_times": {"this_property": ["Our DFT code, r²SCAN+rVV10 single point (8 atoms, 256 k-points): 16 s on 4 vCPUs (AMD EPYC).", "Our DFT code, r²SCAN+rVV10 single point, 17 runs: from 15 s (8 atoms, 256 k-points) to 44 s (16 atoms, 128 k-points) on 16 vCPUs, summing to 7.7 min.", "Our DFT code, r²SCAN DFPT permittivity and Born charges with their ground state (8 atoms, 160 k-points, further k-points of its own for the field's response): 37 s on 16 vCPUs (AMD EPYC).", "phonopy, phonon spectrum and thermal properties from given force constants (8 atoms): 2 s on 4 vCPUs (AMD EPYC).", "phonopy, phonon density of states from given force constants (8 atoms): 2 s on 4 vCPUs (AMD EPYC).", "Together these used 2.2 vCPU-hours."]}}